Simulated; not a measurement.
{"formula": "AgC5O3NH4S", "space_group": "C2", "property": "surface energy and band edges", "of": {"face": "(0 0 1)", "terminations": ["Ag, with H at 0.33 Å beneath it as cut", "H, with C at 0.58 Å beneath it as cut"]}, "method": {"name": "r²SCAN+rVV10 on a slab", "program": "dft"}, "notes": ["The slab's two sides differ, so its energy and stress are their means, and any pair of numbers is in the order of the terminations.", "The slab is bare and stoichiometric. A learned potential (PET-OMat) chose its cut.", "The remaining notes are on the crystal's structure and ground state.", "r²SCAN+rVV10 puts Cu's and Ag's filled d levels too high, so such a compound's gap is typically 0.6 to 1.1 eV too narrow, and can close."], "caution": "Some of these results are doubtful; see the notes after them.", "values": {"mean_surface_energy_J_per_m2": null, "ionisation_energy_eV": null, "electron_affinity_eV": null}, "structure": {"cell": {"a": 14.829, "b": 5.332, "c": 7.956, "beta": 95.23}, "sites": [["Ag", "2a", 0, 0, 0], ["Ag", "2b", 0, 0.1071, 0.5], ["C", "4c", 0.1434, 0.2584, 0.2575], ["C", "4c", 0.165, 0.8707, 0.3848], ["C", "4c", 0.2174, 0.5429, 0.7646], ["C", "4c", 0.2278, 0.2491, 0.1952], ["C", "4c", 0.2498, 0.3485, 0.6707], ["O", "4c", 0.0474, 0.6415, 0.6889], ["O", "4c", 0.0889, 0.2583, 0.8448], ["O", "4c", 0.1078, 0.6678, 0.9853], ["N", "4c", 0.1132, 0.075, 0.3532], ["H", "4c", 0.0988, 0.4172, 0.2314], ["H", "4c", 0.1358, 0.7252, 0.4582], ["H", "4c", 0.2092, 0.1828, 0.6425], ["H", "4c", 0.2499, 0.9005, 0.8817], ["S", "4c", 0.105, 0.528, 0.8264]], "relaxed_in": "r²SCAN+rVV10", "starting_structure": "a measured one from the Crystallography Open Database", "slab": {"atoms": 90, "thickness_A": 23.8, "surface_cell": {"a": 5.33, "b": 7.88, "gamma": 109.8}}}, "ground_state": {"method": "r²SCAN+rVV10", "program": "dft", "energy_above_hull_meV_per_atom": 286, "magnetic_order": "none"}, "notes_on_the_results": {"notes": ["As cut, the slab has an electric field inside, from a polar cut or from charge that passes between its sides, and it wasn't relaxed. Another termination of this face needn't have one. Such a field tilts a slab's levels, and makes its energy depend on its thickness. So its figures are unreliable, and none is given as a value.", "The cut breaks 2.5 Ag–N (2.14 Å) bonds per nm², besides 5.1 Ag–O (2.95 to 3.04 Å) contacts, for the two new faces together."], "on_the_method": {"known_error": "None applies, since it gives no value."}}, "run_times": {"this_property": ["The learned potential PET-OMat, first guess at the structure, which DFT may not use (30 atoms): 18 s on 4 vCPUs (AMD EPYC).", "The learned potential PET-OMat, screening and relaxations of candidate slabs, 5 runs: from 4.5 min (at most 128 atoms, 1 face) to 17 min (at most 128 atoms, 13 faces) on 16 vCPUs (AMD EPYC), summing to 44 min.", "r²SCAN+rVV10 relaxation in a fixed cell, 4 runs (cell with vacuum): from 73 s (120 atoms, 4 k-points, 12 steps) to 2.2 min (120 atoms, 6 k-points, 16 steps) on 16 vCPUs (AMD EPYC), summing to 7.2 min.", "r²SCAN+rVV10 single point, 17 runs: from 11 s (30 atoms, 64 k-points) to 3.0 min (90 atoms, 77 k-points, cell with vacuum) on 16 vCPUs (AMD EPYC), summing to 14 min.", "r²SCAN+rVV10 single point with band energies, 2 runs: 8 s (30 atoms, 36 k-points, bands at 1 k-point) and 3.3 min (180 atoms, 8 k-points, bands at 18 k-points, cell with vacuum) on 16 vCPUs (AMD EPYC).", "r²SCAN+rVV10 single point with band energies (30 atoms, 30 k-points, bands at 1 k-point): 20 s on 4 vCPUs (AMD EPYC).", "HSE06 single point with band energies (30 atoms, 36 k-points, bands at 3 k-points): 51 s on 16 vCPUs (AMD EPYC).", "HSE06 single point (120 atoms, 3 k-points, cell with vacuum): 2.2 min on 16 vCPUs (AMD EPYC).", "Together these used 19 vCPU-hours.", "These runs were for 6 cuts of its faces together."]}}